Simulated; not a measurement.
{"formula": "NaHgSb", "space_group": "P6_3mc", "property": "Mössbauer parameters", "of": {"nucleus": "121Sb"}, "method": {"name": "r²SCAN+rVV10", "program": "dft", "known_error": "In our tests its isomer shifts missed 16 measured ones by 0.5 mm/s on average, and its quadrupole couplings missed 83 measured ones of various elements, three of them Sb's, by 10% in the median."}, "notes": ["The parameters are for atoms at rest. Velocities are for the γ ray of 37.13 keV. The coupling is eQVzz, for the ground level's tabulated quadrupole moment Q of −543 mb (Stone, IAEA, INDC(NDS)-0833, 2021).", "The isomer shift is against InSb, from the density at the nucleus by a straight line that is fitted to the measured shifts of 16 sites. In our tests that line put InSb itself at +0.47 mm/s, and not at zero. How well it ranks similar crystals hasn't been tested.", "Spin–orbit coupling is left out, which can move the gradients at and beside Hg and Sb. In our tests it moved some heavy elements' by next to nothing, and Bi's in Bi₂Se₃ by over half."], "caution": "The crystal's structure or ground state is in some doubt; see the notes after the results.", "structure": {"cell": {"a": 4.789, "c": 7.734}, "sites": [["Na", "2a", 0, 0, 0], ["Hg", "2b", "1/3", "2/3", 0.18], ["Sb", "2b", "1/3", "2/3", 0.7892]], "relaxed_in": "r²SCAN+rVV10", "starting_structure": "a calculated one from the Open Quantum Materials Database"}, "values": {"sites": {"Sb": {"isomer_shift_mm_per_s": -0.06, "quadrupole_coupling_mm_per_s": 0.73, "Vzz_1e21_V_per_m2": -1.67, "asymmetry": 0, "Vzz_axis": "along c (towards a neighbouring Hg)"}}}, "ground_state": {"method": "r²SCAN+rVV10", "program": "dft", "energy_above_hull_meV_per_atom": 0, "magnetic_order": "none"}, "notes_on_the_results": {"notes": ["By Löwdin's projections, Sb's valence shell holds 1.81 s and 4.38 p electrons, of which the p orbital along the axis of Vzz holds 1.46 electrons, and the two across it 1.46 each on average. These counts move charge from anions to cations, so they compare only between sites with like neighbours, and to about 0.03 electron. In our tests an imbalance of under 0.2 electron followed the gradient poorly. In a few test crystals an s electron was worth about −19 mm/s of shift, and a p electron +1.", "The remaining notes are on the crystal's structure and ground state.", "Only estimates put some other structures of this formula higher, so one may still be lower. They rest partly on a stored DFT result in the DFT code's r²SCAN, shifted by a fit to the scale of the DFT code's r²SCAN+rVV10, and partly on structures that a learned potential relaxed, and DFT didn't."]}, "run_times": {"this_property": ["r²SCAN+rVV10 single point with electric field gradients (6 atoms, 3,179 k-points): 20 s on 16 vCPUs (Intel Xeon).", "r²SCAN+rVV10 single point with electric field gradients (6 atoms, 1,521 k-points): 33 s on 4 vCPUs (Intel Xeon).", "r²SCAN+rVV10 single point (6 atoms, 847 k-points): 32 s on 4 vCPUs (Intel Xeon).", "Together these used 9.7 vCPU-minutes."]}}